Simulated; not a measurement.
{"property": "how strain changes a hop's barrier", "host": "bixbyite In2O3", "formula": "In2O3", "defect": "an interstitial S", "symbol": "S_i", "method": "Plane-wave PAW DFT, in a supercell of 160 sites with one k-point away from Γ, Gaussian smearing of 0.01 eV and no symmetry, at 0 K and without vibrations, dispersion or spin–orbit coupling. The starts are the lowest form and the highest saddle of the lowest path for long-range travel that a search with elastic bands had found in r²SCAN, without strain and with an older build. r²SCAN relaxed the atoms to 0.005 eV/Å without strain, and to 0.01 at each strain of the series. The saddle, to twice those forces, came from a minimum-mode search that tested its curvature and order once but not its ends, and was mostly followed by relaxations across that mode and our own Newton steps along it. HSE06 and PBEsol each moved the atoms again, without strain. Each method has its own lattice and elastic constants, and its cutoff's middle is 570 eV in r²SCAN, 510 eV in HSE06 and 510 eV in PBEsol. Each relaxed cell was searched for lower electronic states. A strained one starts from the unstrained structure and magnetic order, so another form may come lower under strain. Dipoles come from the stress less the perfect supercell's, averaged over the defect's own symmetry. Charged formation energies have Kumagai and Oba's correction, with r²SCAN's static permittivity and its slope in the strain. Their dipoles take the band edge's own slope, in place of the program's estimated offset. A barrier is a plain difference of energies.", "known_error": "This kind missed its check against measurements. The main methods missed five measured migration volumes, all small, by 93% of their mean size on average. Only one was in a host with a gap, germanium, where r²SCAN has the right sign but over twice the size. No saddle's anisotropy was checked. A migration volume can depend on the supercell's size, mostly in oxides and Ge. In r²SCAN a larger supercell changed 13 of 77 migration volumes by over 10% and 0.5 Å³, with a median of 19% among those. Ten of them were among the 32 in oxides, and two among the five in Ge.", "definitions": "Strain and stress are positive in tension. The conventional cell's a lies along x and its b in the plane of x and y, and tensors are listed as xx, yy, zz, yz, xz and xy. The elastic dipole is minus the formation energy's slope in the strain, with the atoms' chemical potentials fixed. The relaxation volume is that energy's slope in the pressure, where 1 Å³ is 6.24 meV/GPa. It's the crystal's change of volume at a fixed number of sites. An atom's listed neighbours are only its nearest, and may leave out bonds that are over about a tenth longer. A charged defect's values depend on where its electrons go, and have the Fermi level tied to the valence band's top unless they name the conduction band. Where a strain splits either edge, dipoles and slopes take its mean. The barrier is the saddle's energy over the lowest form's, which needn't lie beside it, and leaves out the defect's formation. The migration dipole is the saddle's less the mean over the lowest form's orientations, and a positive migration volume means that pressure raises the barrier. Under biaxial strain the crystal is a film on the named plane with a free face, and under uniaxial stress a bar along the named direction with free sides, both by linear elasticity. Slopes are for the printed orientation under each equivalent plane or direction. The series takes at each sign the one that lowers the energy most, as if the defect could turn, and does so for the form and the saddle separately, so it gives the easiest copy of this hop, which needn't be enough for long-range travel. The barrier's slopes hold only while a strain splits the lowest form's orientations by less than kT.", "notes": ["Another saddle on the path lay within 0.15 eV of this one, and could become the highest under strain.", "Another form lay within 0.15 eV of the lowest, and could fall below it under strain.", "This charge needn't be the stable one at a given Fermi level."], "host_crystal": {"space_group": "Ia-3", "a_b_c_Å": {"r²SCAN": [10.157, 10.157, 10.157], "HSE06": [10.139, 10.139, 10.139], "PBEsol": [10.161, 10.161, 10.161]}, "volume_per_atom_Å3": {"r²SCAN": 13.1, "HSE06": 13.03, "PBEsol": 13.11}, "bulk_modulus_GPa": {"r²SCAN": 169, "HSE06": 171, "PBEsol": 159}, "elastic_constants_in_r²SCAN_GPa": {"C11": 254, "C12": 127, "C44": 65}, "band_gap_eV": {"r²SCAN": 1.67, "HSE06": 2.64, "PBEsol": 1.04}, "gap_under_pressure_meV_per_GPa": {"r²SCAN": 33.7, "HSE06": 37.1, "PBEsol": 33.1}}, "lowest_form": {"charge": 2, "net_spin_μB": 0, "structure_in_r²SCAN": {"point_group_within_0.1_Å": "1", "in_words": "One S lies between the sites, with 2 O at 1.58 to 1.60 Å and 1 In at 2.40 Å. One O has 1 S at 1.58 Å and 1 In at 2.13 Å, and lies 0.71 Å from a site of O, which in the perfect crystal has 4 neighbours at a mean 2.19 Å. The host's other largest moves are In by 0.86 Å, O by 0.40 Å and In by 0.32 Å.", "nearest_atoms_Å": ["O -0.05 -0.78 -0.14", "S 0.05 0.78 0.14", "O 0.35 1.55 -1.23", "In 1.62 -2.04 -0.51", "In -2.27 0.69 -0.47", "In 1.69 0.47 2.21"]}, "Bader_charges_and_volumes_in_r²SCAN": "S +1.23 e and 13.5 Å³; O -1.30 e and 11.9 Å³; the perfect host's In +1.96 e and 12.3 Å³; the perfect host's O -1.30 e and 13.6 Å³", "elastic_dipole_eV": {"r²SCAN": [27.7, 21.4, 15.5, 3.3, 0.0, -0.7], "HSE06": [27.9, 21.9, 15.8, 3.6, -0.1, -0.8], "PBEsol": [26.3, 20.2, 14.7, 3.0, -0.1, -0.5]}, "relaxation_volume_Å3": {"r²SCAN": 20.4, "HSE06": 20.5, "PBEsol": 20.5}, "relaxation_volume_with_the_Fermi_level_at_the_conduction_band_Å3": {"r²SCAN": 31.2, "HSE06": 32.4, "PBEsol": 31.1}}, "saddle": {"charge": 2, "net_spin_μB": 0, "structure_in_r²SCAN": {"point_group_within_0.1_Å": "1", "in_words": "One S lies between the sites, with 2 O at 1.62 to 1.68 Å. The host's other largest moves are In by 0.60 Å, O by 0.59 Å, O by 0.40 Å and O by 0.34 Å.", "nearest_atoms_Å": ["S 0.00 0.00 0.00", "O 1.47 0.62 0.31", "O -0.25 -0.27 -1.64", "In 1.21 -1.86 -1.04", "O -0.39 2.48 0.71", "O 2.06 -3.19 -2.29"]}, "Bader_charges_and_volumes_in_r²SCAN": "S +0.98 e and 13.0 Å³", "elastic_dipole_eV": {"r²SCAN": [17.7, 27.9, 17.7, 6.5, -3.1, -5.0], "HSE06": [18.1, 28.3, 17.9, 6.7, -3.0, -5.3], "PBEsol": [16.7, 26.0, 16.4, 5.8, -2.6, -4.6]}, "relaxation_volume_Å3": {"r²SCAN": 20.0, "HSE06": 20.1, "PBEsol": 19.8}, "relaxation_volume_with_the_Fermi_level_at_the_conduction_band_Å3": {"r²SCAN": 30.8, "HSE06": 32.0, "PBEsol": 30.4}}, "hop": {"largest_moves_between_its_ends": "S by (0.9, -0.2, 0.3) Å, O by (0.1, 0.8, 0.5) Å and O by (0.6, 0.5, 0.3) Å", "barrier_eV": {"r²SCAN": 1.45, "HSE06": 1.51, "PBEsol": 1.31}, "migration_dipole_eV": {"r²SCAN": [-3.9, 6.4, -3.9, 6.5, -3.1, -5.0], "HSE06": [-3.8, 6.4, -4.0, 6.7, -3.0, -5.3], "PBEsol": [-3.7, 5.6, -4.0, 5.8, -2.6, -4.6]}, "migration_volume_Å3": {"r²SCAN": -0.4, "HSE06": -0.4, "PBEsol": -0.7}, "slopes_of_the_barrier": {"meV_per_%_of_biaxial_strain": {"(0 0 1), (1 0 0)": {"r²SCAN": -64, "HSE06": -63, "PBEsol": -56}, "(0 1 0)": {"r²SCAN": 141, "HSE06": 140, "PBEsol": 133}}, "meV_per_%_of_strain_under_uniaxial_stress": {"[1 1 0]": {"r²SCAN": 44, "HSE06": 48, "PBEsol": 42}, "[1 -1 0]": {"r²SCAN": -88, "HSE06": -92, "PBEsol": -81}, "[1 0 -1]": {"r²SCAN": 7, "HSE06": 7, "PBEsol": 11}, "[1 0 1]": {"r²SCAN": 89, "HSE06": 88, "PBEsol": 78}, "[0 1 -1]": {"r²SCAN": 64, "HSE06": 68, "PBEsol": 59}, "[0 1 1]": {"r²SCAN": -107, "HSE06": -110, "PBEsol": -95}}}, "classical_rates_with_an_assumed_prefactor_of_1e13_per_s": {"at_400_°C": {"log10_of_hops_per_s": {"r²SCAN": 2.1, "HSE06": 1.7, "PBEsol": 3.2}, "factor_at_1_GPa_of_pressure": {"r²SCAN": 1.0, "HSE06": 1.0, "PBEsol": 1.1}, "range_of_the_methods_in_decades": 1.5}}}, "agreement_of_the_methods": "Each of the defect's volumes and slopes has 3 methods. Of the 13 that aren't close to zero, they agree on every sign, and their range is a median 12% of the largest size.", "series_in_r²SCAN": {"hydrostatic_pressure": {"volume_change_%": [-1.5, 0.0, 1.5], "pressure_GPa": [2.63, 0.0, -2.44], "lowest_form": {"mean_distance_from_S_to_its_2_nearest_O_Å": [1.589, 1.588, 1.587]}, "saddle": {"mean_distance_from_S_to_its_2_nearest_O_Å": [1.654, 1.653, 1.652]}, "barrier_eV": [1.445, 1.453, 1.459]}, "biaxial_strain_on_(0 0 1)_unless_another_is_named": {"strain_%": [-2.0, -1.0, 0.0, 1.0, 2.0], "stress_GPa": [-5.35, -2.6, 0.0, 2.47, 4.81], "volume_change_per_unit_strain": 1.0, "lowest_form": {"plane": ["(1 0 0)", "(1 0 0)", null, "(0 0 1)", "(0 0 1)"], "mean_distance_from_S_to_its_2_nearest_O_Å": [1.592, 1.59, 1.588, 1.588, 1.588]}, "saddle": {"plane": ["(0 1 0)", "(0 1 0)", null, "(0 0 1)", "(0 0 1)"], "mean_distance_from_S_to_its_2_nearest_O_Å": [1.656, 1.654, 1.653, 1.651, 1.648]}, "barrier_eV": [1.415, 1.434, 1.453, 1.512, 1.573]}, "uniaxial_stress_along_[1 1 0]_unless_another_is_named": {"strain_%": [-1.0, 0.0, 1.0], "stress_GPa": [-1.76, 0.0, 1.7], "volume_change_per_unit_strain": 0.34, "lowest_form": {"direction": ["[0 1 -1]", null, "[1 -1 0]"], "mean_distance_from_S_to_its_2_nearest_O_Å": [1.587, 1.588, 1.588]}, "saddle": {"direction": ["[1 0 1]", null, "[0 1 1]"], "mean_distance_from_S_to_its_2_nearest_O_Å": [1.651, 1.653, 1.653]}, "barrier_eV": [1.449, 1.453, 1.395]}}, "run_times": ["r²SCAN relaxation and search for lower states of the perfect supercell, in the DFT code (160 atoms): 91 s on 16 vCPUs (AMD EPYC).", "r²SCAN relaxation and search for lower states, in the DFT code (161 atoms): 151 s on 16 vCPUs (AMD EPYC).", "r²SCAN relaxations and searches for lower states under strain of the perfect supercell, in the DFT code, 8 runs (160 atoms): 135 to 301 s each on 16 vCPUs (AMD EPYC).", "r²SCAN relaxations and searches for lower states under strain, in the DFT code (161 atoms): 830 s on 16 vCPUs (AMD EPYC).", "r²SCAN saddle search and search for lower states, in the DFT code (161 atoms): 1,201 s on 16 vCPUs (Intel Xeon).", "r²SCAN saddle searches and searches for lower states under strain, in the DFT code (161 atoms): 1,427 s on 16 vCPUs (AMD EPYC).", "HSE06 relaxation and search for lower states of the perfect supercell, in the DFT code (160 atoms): 33 s on one H200.", "HSE06 relaxation and search for lower states, in the DFT code (161 atoms): 36 s on one H100.", "HSE06 saddle search and search for lower states, in the DFT code (161 atoms): 65 s on one H100.", "PBEsol relaxation and search for lower states of the perfect supercell, in the DFT code (160 atoms): 94 s on 8 vCPUs (AMD EPYC).", "PBEsol relaxation and search for lower states, in the DFT code (161 atoms): 176 s on 8 vCPUs (Intel Xeon).", "PBEsol saddle search and search for lower states, in the DFT code (161 atoms): 626 s on 8 vCPUs (Intel Xeon)."]}